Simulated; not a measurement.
{"formula": "MgNbIrZn", "space_group": "F-43m", "property": "Mössbauer parameters", "of": {"nucleus": "193Ir"}, "method": {"name": "r²SCAN", "program": "dft", "known_error": "In our tests its isomer shifts missed 7 measured ones by 0.12 mm/s on average, of a range of 2.5, but none was in an alloy."}, "notes": ["The parameters are for atoms at rest. They are calculated with harder PAW data than usual. Velocities are for the γ ray of 73 keV.", "The isomer shift is against Ir metal, from the density at the nucleus by a straight line that is fitted to the measured shifts of 7 sites. So few sites make the known error itself unsure, and five of them are complex ions, which we calculated in salts of our own choice.", "The values leave out spin–orbit coupling.", "The remaining notes are on the crystal's structure and ground state.", "In an intermetallic compound, boride, carbide or silicide of a transition metal, the gap in r²SCAN can be too wide as well as too narrow."], "structure": {"cell": {"a": 6.256}, "sites": [["Mg", "4a", 0, 0, 0], ["Nb", "4c", 0.25, 0.25, 0.25], ["Ir", "4b", 0.5, 0.5, 0.5], ["Zn", "4d", 0.75, 0.75, 0.75]], "relaxed_in": "r²SCAN", "starting_structure": "a calculated one from the Open Quantum Materials Database"}, "values": {"sites": {"Ir": {"isomer_shift_mm_per_s": 0.94, "quadrupole_splitting_mm_per_s": 0}}}, "ground_state": {"method": "r²SCAN", "program": "dft", "energy_above_hull_meV_per_atom": 67, "magnetic_order": "none"}, "notes_on_the_results": {"notes": ["By Löwdin's projections, Ir's d orbitals hold 8.12 electrons. These counts move charge from anions to cations, so they compare only between sites with like neighbours, and to about 0.03 electron."]}, "run_times": {"this_property": ["r²SCAN single point with electric field gradients (4 atoms, 9×9×9 k-mesh, 800 eV cutoff): 8 s on 4 vCPUs (AMD EPYC).", "r²SCAN single point (4 atoms, 9×9×9 k-mesh): 7 s on 4 vCPUs (Intel Xeon).", "Together these used 60 vCPU-seconds."]}}